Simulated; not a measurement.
{"formula": "TlZnInF6", "space_group": "Imma", "property": "spin–orbit splittings at the band edges", "method": {"name": "r²SCAN with spin–orbit coupling", "program": "dft", "known_error": "In our tests on 11 semiconductors with no atom heavier than tellurium, r²SCAN's split-off energies were typically 5% under the measured ones (in Carrier and Wei, arXiv:cond-mat/0403409), while its gaps are usually too narrow, and its spin splittings have had only one test against measurement (Sakano et al., arXiv:1205.3005)."}, "notes": ["The bands, and so the gap, were made self-consistent with spin–orbit coupling, with no atom moved.", "The crystal has an inversion, which with time reversal keeps every level twofold, so no band's spins are split.", "Coordinates of k are in the reciprocal axes of the conventional cell.", "The remaining notes are on the crystal's structure and ground state.", "Without spin–orbit coupling, the gap in r²SCAN of a halide of Tl or Pb is typically about 10% too narrow.", "With spin–orbit coupling a gap in r²SCAN is usually too narrow, so it needn't be nearer the real one than the gap without."], "values": {"r²SCAN_gap_without_the_coupling_eV": 4.29, "r²SCAN_gap_with_the_coupling_eV": 4.05, "valence_top_at": "Γ", "conduction_bottom_at": "zone-boundary point k = (0, 0, 1)", "valence_spin_splitting_meV": 0, "valence_spin_splitting_coefficient_α_eV_Å": 0, "conduction_spin_splitting_meV": 0, "conduction_spin_splitting_coefficient_α_eV_Å": 0}, "structure": {"cell": {"a": 7.389, "b": 7.772, "c": 10.863}, "sites": [["Tl", "4e", 0, 0.25, 0.5398], ["Zn", "4c", 0.25, 0.25, 0.25], ["In", "4a", 0, 0, 0], ["F", "4e", 0, 0.25, 0.3068], ["F", "4e", 0, 0.25, 0.9259], ["F", "16j", 0.2095, 0.0678, 0.1166]], "relaxed_in": "r²SCAN", "starting_structure": "a calculated one from the Alexandria database"}, "ground_state": {"method": "r²SCAN", "program": "dft", "energy_above_hull_meV_per_atom": 24, "magnetic_order": "none"}, "notes_on_the_results": {"notes": ["Without the coupling, neither edge is a threefold level that lies clear of the other bands, so no split-off energy is given."]}, "run_times": {"this_property": ["r²SCAN+SOC single point with band energies (18 atoms, 3×3×3 k-mesh, with a search for the band edges over many further k-points): 15 s on 16 vCPUs (Intel Xeon)."]}}